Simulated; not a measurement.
{"formula": "BN", "space_group": "P6_3/mmc", "property": "infrared spectrum", "method": {"name": "r²SCAN+rVV10, from the harmonic vibrations at Γ and the Born charges, with the response to a field in r²SCAN", "program": "dft", "known_error": "In our tests of r²SCAN on 200 measured infrared and Raman lines of 41 crystals, half of the frequencies were within 1.6% and nine in ten within 7%, soft ones worst, but no intensity was compared with a measurement."}, "notes": ["The lines are at their harmonic, transverse frequencies, and a negative one is imaginary. Stability away from Γ wasn't calculated. Intensities are areas, averaged over directions and for a mole of the formula as it's written. A relative one has the largest as 100, and is null where symmetry forbids the line. Brackets give the direction of the field that is absorbed. Only the main shares of the kinetic energy are given. A line with no motion named may still stretch bonds.", "The remaining notes are on the crystal's structure and ground state.", "The gap in r²SCAN+rVV10 is typically 20 to 30% too narrow, by our tests."], "values": {"infrared_active_lines": 2, "strongest_line_cm-1": null, "as_calculated_for_the_unstable_structure": {"strongest_line_cm-1": 1373, "its_intensity_km_per_mol": 2357, "total_intensity_km_per_mol": 2420, "highest_polar_longitudinal_frequency_cm-1": 1618, "lines": [{"frequency_cm-1": -48, "symmetry": "E2g", "relative_intensity": null, "raman_active": true, "kinetic_energy": "N 57%, B 43%"}, {"frequency_cm-1": 118, "symmetry": "B1g", "relative_intensity": null, "raman_active": false, "kinetic_energy": "N 57%, B 43%"}, {"frequency_cm-1": 781, "symmetry": "A2u (∥ c)", "relative_intensity": 3, "raman_active": false, "kinetic_energy": "B 56%, N 44%"}, {"frequency_cm-1": 822, "symmetry": "B1g", "relative_intensity": null, "raman_active": false, "kinetic_energy": "B 57%, N 43%"}, {"frequency_cm-1": 1372, "symmetry": "E2g", "relative_intensity": null, "raman_active": true, "kinetic_energy": "B 57%, N 43%", "motion": "stretches B–N"}, {"frequency_cm-1": 1373, "symmetry": "E1u (⊥ c)", "relative_intensity": 100, "raman_active": false, "kinetic_energy": "B 56%, N 44%", "motion": "stretches B–N"}]}}, "structure": {"cell": {"a": 2.499, "c": 7.005}, "sites": [["B", "2c", "1/3", "2/3", 0.25], ["N", "2b", 0, 0, 0.25]], "relaxed_in": "r²SCAN+rVV10", "starting_structure": "a calculated one from the Materials Project"}, "ground_state": {"method": "r²SCAN+rVV10", "program": "dft", "energy_above_hull_meV_per_atom": 14, "magnetic_order": "none"}, "notes_on_the_results": {"notes": ["By symmetry, the optical modes are 2E2g, seen in Raman spectra alone; A2u + E1u, seen in infrared spectra alone; and 2B1g, seen in neither.", "No line or strength counts as a value, since the structure is unstable.", "The Born charges, as means over directions and each element's atoms, are 2.02 for B and −2.02 for N.", "An imaginary frequency means that in r²SCAN+rVV10 the crystal would distort along that vibration. Moving the atoms along the vibration at 48i cm⁻¹ would lower the space group to Cmcm, or further, depending on how its components are combined.", "The remaining notes are on the crystal's structure and ground state.", "The crystal lies 14 meV per atom above another structure of this formula, a measured one (COD 9008997) in space group P6_3/mmc too but with its atoms arranged differently."]}, "run_times": {"this_property": ["r²SCAN+rVV10 finite-difference Γ-point phonons with their ground state (4 atoms, 324 k-points): 18 s on 4 vCPUs (AMD EPYC).", "r²SCAN DFPT permittivity and Born charges with their ground state (4 atoms, 324 k-points, 400-point k-mesh for the field's response in a reduced basis): 9 s on 4 vCPUs (AMD EPYC).", "Together these used 1.8 vCPU-minutes."]}}